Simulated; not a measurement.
{"formula": "BaCdPF", "space_group": "P4/nmm", "property": "dielectric response", "method": {"name": "r²SCAN perturbation theory, at 0 K", "program": "dft", "known_error": "In our tests against measurements, in r²SCAN, electronic permittivities of main-group and closed-shell compounds were typically 4% too high (65 crystals), and static ones under 20 were 4% off (85, mostly measured at room temperature)."}, "notes": ["In our tests on crystals that have gaps under 1.5 eV and no Pb or Bi, the electronic permittivity was up to 40% off.", "The indices and the reflectance, at normal incidence, hold well below the gap and above the vibrations, and the polarisability is by Clausius and Mossotti's relation. A single permittivity is a mean over directions, and the single index and the reflectance follow from the mean electronic permittivity. The principal indices are listed lowest first, and the birefringence is their spread.", "Tensors have x along a and y in the plane of a and b, and a Born tensor is that of the atom at its site's listed position, with a row for each direction of the field.", "The listed frequencies are harmonic, at Γ and transverse, with each degenerate set given once. Stability away from Γ wasn't calculated.", "The remaining notes are on the crystal's structure and ground state.", "The gap in r²SCAN is typically 20 to 30% too narrow, by our tests."], "caution": "Some of these results are doubtful; see the notes after them.", "structure": {"origin_choice": 2, "cell": {"a": 4.347, "c": 9.529}, "sites": [["Ba", "2c", 0.25, 0.25, 0.3419], ["Cd", "2a", 0.75, 0.25, 0], ["P", "2c", 0.25, 0.25, 0.831], ["F", "2b", 0.75, 0.25, 0.5]], "relaxed_in": "r²SCAN", "starting_structure": "a calculated one from the Materials Project"}, "values": {"static_permittivity": 17.0, "electronic_permittivity": 6.47, "ionic_permittivity": 10.5, "refractive_index": 2.54, "principal_refractive_indices": [2.147, 2.719, 2.719], "birefringence": 0.572, "reflectance_below_the_gap": 0.19, "electronic_polarisability_Å3_per_formula_unit": 13.9, "static_permittivity_tensor": [[18.5, 0, 0], [0, 18.5, 0], [0, 0, 13.8]], "electronic_permittivity_tensor": [[7.39, 0, 0], [0, 7.39, 0], [0, 0, 4.61]], "born_charges_e": [{"site": "Ba", "mean": 3.04, "tensor": [[2.78, 0, 0], [0, 2.78, 0], [0, 0, 3.57]]}, {"site": "Cd", "mean": 1.67, "tensor": [[2.21, 0, 0], [0, 2.21, 0], [0, 0, 0.59]]}, {"site": "P", "mean": -2.88, "tensor": [[-3.5, 0, 0], [0, -3.5, 0], [0, 0, -1.64]]}, {"site": "F", "mean": -1.83, "tensor": [[-1.48, 0, 0], [0, -1.48, 0], [0, 0, -2.52]]}], "infrared_active_frequencies_cm-1": [57, 84, 172, 202, 206, 294], "permittivity_that_each_adds": [0.21, 1.2, 6.51, 0.71, 1.74, 0.13], "other_optical_frequencies_cm-1": [81, 87, 105, 131, 204, 208, 248, 267], "highest_polar_longitudinal_frequency_cm-1": 338}, "ground_state": {"method": "r²SCAN", "program": "dft", "energy_above_hull_meV_per_atom": 0, "magnetic_order": "none"}, "notes_on_the_results": {"notes": ["The k-mesh may be coarse for the vibrations. It wasn't refined further, since a small error in their forces would change the static permittivity by under 4%.", "The least direct gap is only 1.46 eV in r²SCAN, whose gaps are usually too narrow, so the electronic permittivity and the figures that grow with it may be too large. In our tests r²SCAN's ε∞ was 7% above measurement in GaAs, but 29% in Cu₂O, whose band edge has d states.", "Of the 10.5 that the ions add to the mean permittivity, 6.51 comes from the vibration at 172 cm⁻¹ (kinetic energy 84% P and 12% Cd), 1.74 from that at 206 cm⁻¹ (45% F, 36% P and 16% Cd) and 1.20 from that at 84 cm⁻¹ (48% Ba, 39% Cd and 12% P). The lowest vibration that adds 0.1 or more is at 57 cm⁻¹ (50% Cd and 42% Ba), and adds 0.21. The polar vibrations' mean frequency, weighted by what each adds and taken over inverse squares, is 143 cm⁻¹.", "The lowest optical vibration's kinetic energy is 50% Cd and 42% Ba, and the highest one's 47% F and 42% P.", "The structure's symmetry forbids piezoelectricity."]}, "run_times": {"this_property": ["r²SCAN DFPT Γ-point phonons, permittivity and Born charges with their ground state (8 atoms, 128 k-points, 432-point k-mesh for the density and further k-points of its own for the field's response): 56 s on 16 vCPUs (AMD EPYC)."]}}